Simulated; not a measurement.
{"formula": "Au2S", "space_group": "Pn-3m", "property": "core-level shift in X-ray photoemission", "of": {"line": "Au 4f", "reference": "gold, in space group 225"}, "method": {"name": "r²SCAN without spin–orbit coupling, with a core electron taken out of one atom in a supercell of 24 atoms, and the valence electrons relaxed (ΔSCF). Our own script subtracts the reference crystal's result", "program": "VASP 6.6.1, with our DFT code and pydefect 0.10.1 for a charged supercell's images", "known_error": "In our tests on 31 lines of mostly covalent crystals with a gap and no oxygen or halogen, it missed the measured shifts by 0.3 eV on average, usually too high, and by about 0.9 in diamond, AlN and ZnS, while in ionic oxides most shifts were about 1 eV too high."}, "notes": ["The hole leaves the supercell charged. The screening part includes a correction of +0.37 eV for its periodic images, with the electrons' permittivity of 6.8 that our DFT code gives in r²SCAN.", "Counted from the valence band's top, as the known error's measurements of such crystals are too, a shift tells as much of that top as of the atom's charge. Counted from the Fermi level, as most spectra are, the line would lie higher by up to that top's real distance from the conduction band. The top is r²SCAN's, whose error differs between kinds of state, so a small shift between two crystals with unlike tops may be the functional's.", "A positive shift is a higher binding energy than the reference's. The initial-state part is from the level's depth in the ground state, and the screening part is positive where the hole is screened less well than in the reference. Satellites, vibrations and surfaces are left out.", "The level's depth is from the crystal's own cell, and the screening part from two runs of the supercell with the same settings, with the hole and without. There the hole's atom is a species of its own, and the others may have softer PAW files.", "The reference was calculated at its measured structure.", "The remaining notes are on the crystal's structure and ground state.", "The gap in r²SCAN is typically 20 to 30% too narrow, by our tests.", "With spin–orbit coupling a gap in r²SCAN is usually too narrow, so it needn't be nearer the real one than the gap without."], "caution": "The crystal's structure or ground state is in some doubt; see the notes after the results.", "values": {"binding_energy_from_the_valence_band_top_eV": 83.28, "binding_energy_shift_eV": -0.72, "initial_state_part_eV": -1.62, "screening_part_eV": 0.91, "counted_from": "the valence band's top", "reference_counted_from": "the Fermi level"}, "structure": {"origin_choice": 2, "cell": {"a": 5.279}, "sites": [["Au", "4b", 0, 0, 0], ["S", "2a", 0.25, 0.25, 0.25]], "relaxed_in": "r²SCAN", "starting_structure": "a measured one from the Crystallography Open Database"}, "ground_state": {"method": "r²SCAN", "program": "our DFT code", "energy_above_hull_meV_per_atom": 0, "magnetic_order": "none"}, "notes_on_the_results": {"notes": ["The remaining notes are on the crystal's structure and ground state.", "Its volume ends 16% larger than in the measured structure from which it began, which is beyond the usual error."]}, "run_times": {"this_property": ["Our DFT code, r²SCAN DFPT permittivity and Born charges with their ground state (6 atoms, 128 k-points, 128-point k-mesh for the field's response in a reduced basis): 41 s on 4 vCPUs (AMD EPYC).", "pydefect, image-charge correction: 2 s on 4 vCPUs (AMD EPYC).", "Its runs, timed or not, include those on its reference."]}}